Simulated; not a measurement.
{"material": "amorphous La₀.₅Mg₀.₅O₀.₉₁N₀.₂₃ on GaN", "family": "amorphous insulators on GaN and silicon carbide", "design": {"channel": "GaN", "host": "La", "guest": "Mg", "share": 0.5, "nitrogen": 0.2}, "what": "one cell of amorphous La₀.₅Mg₀.₅O₀.₉₁N₀.₂₃", "formula": "La25Mg25N11O46", "method": "Quenched from the melt with the learned potential PET-MAD, which also gave the vibrations, and relaxed with its cell in r²SCAN (our DFT code). The gap with vibrations is from one snapshot, so its difference from the gap at rest is noisy. A gap is at Γ. It passes over one filled level for every 20 anions, and up to as many empty ones that are spread over fewer than ten atoms. The optical permittivity is from r²SCAN in VASP.", "check_against_measurements": {"summary": "Barriers for holes were compared with 18 photoemission values from three groups, mostly of simple oxides on GaN. A change of insulator within one group's values was 0.63 eV off, against 1.03 eV for predicting no change, but among the metal oxides alone it was hardly better than predicting no change. Barriers for electrons failed the same check (1.6 eV off, no better than no change), and oxynitrides, the interface's own dipole and the other properties are unchecked.", "properties": {"barrier for holes": {"bar": "missed, with an error in a change of 0.63 eV, where 0.5 was allowed and predicting no change gives 1.03", "least_change_taken_as_resolved": "0.65 eV"}}, "failed": {"barrier for electrons": "an error in a change of 1.63 eV, against a bar of 0.50 and 1.60 for predicting no change"}}, "known_limit": "Against 12 measured cases on GaN and SiC, ten of this method's conduction edges were within about 0.8 eV, as often high as low. MgO's was about 3 eV too low, and that of an oxide of Al and Ti 1.5 eV too high. So a change in the barrier for electrons between insulators was no better than predicting none.", "caveats": ["By our own rule, a cell is partly crystallised if its cations' strongest Bragg peak is over half a perfect crystal's. Glassy ones have 0.15 to 0.4 of it, and some lie between.", "The hybrid's gaps of these glasses can miss those of real films by about 2 eV either way. Silica's is 9.9 eV against a measured 8.9 (Afanas'ev and Stesmans, 2000), and MgO's barriers on GaN are 2.3 eV for holes and 0.1 for electrons, against a measured 1.2 and 2.8 (Supardan and colleagues, 2019)."], "quench_ps": 14.1, "partly_crystallised": false, "density_g_cm3": 4.862, "optical_permittivity_zz": 4.179, "gap_ev": {"r2scan": 2.095, "hse06": 2.84, "dielectric_dependent_pbe0": 3.475, "dielectric_dependent_pbe0_with_vibrations": 3.015}, "cations": {"La": {"anions_around": 6.0, "median_bond_angstrom": 2.502}, "Mg": {"anions_around": 4.12, "median_bond_angstrom": 2.019}}, "largest_force_left_ev_angstrom": 0.024, "structure_from_learned_potential": {"lattice_angstrom": [[11.953, 0.0, 0.0], [0.0, 11.953, 0.0], [0.0, 0.0, 11.953]], "sites_fractional": [["La", 0.3975, 0.9582, 0.5201], ["O", 0.6576, 0.7943, 0.898], ["O", 0.5755, 0.3881, 0.2763], ["La", 0.1629, 0.4338, 0.0231], ["Mg", 0.9861, 0.9078, 0.6822], ["O", 0.7797, 0.2472, 0.6726], ["O", 0.305, 0.401, 0.8554], ["Mg", 0.5659, 0.233, 0.2108], ["O", 0.0634, 0.3052, 0.8904], ["O", 0.2361, 0.6102, 0.9593], ["O", 0.6429, 0.6132, 0.2281], ["O", 0.6337, 0.0322, 0.7044], ["O", 0.7502, 0.5513, 0.6085], ["N", 0.8623, 0.6257, 0.8304], ["Mg", 0.7276, 0.1445, 0.0435], ["La", 0.7263, 0.9878, 0.2632], ["Mg", 0.049, 0.7523, 0.1857], ["Mg", 0.4732, 0.0885, 0.7595], ["La", 0.4078, 0.1726, 0.0151], ["La", 0.0373, 0.0582, 0.4633], ["O", 0.6811, 0.5017, 0.9907], ["La", 0.5147, 0.7619, 0.2945], ["La", 0.2516, 0.2762, 0.2764], ["Mg", 0.9618, 0.5132, 0.2129], ["Mg", 0.2029, 0.5261, 0.2923], ["Mg", 0.2807, 0.2063, 0.5618], ["O", 0.3525, 0.4692, 0.2579], ["La", 0.254, 0.9356, 0.921], ["N", 0.1248, 0.8749, 0.7853], ["O", 0.0497, 0.8736, 0.3025], ["O", 0.1484, 0.5698, 0.4372], ["N", 0.3907, 0.5278, 0.6576], ["La", 0.1812, 0.9878, 0.2012], ["La", 0.1945, 0.7628, 0.409], ["O", 0.7206, 0.1938, 0.2972], ["Mg", 0.2928, 0.5625, 0.8082], ["O", 0.5941, 0.0828, 0.1115], ["N", 0.2495, 0.1192, 0.8531], ["O", 0.4144, 0.1771, 0.2435], ["Mg", 0.1844, 0.7748, 0.6623], ["La", 0.9224, 0.6379, 0.6397], ["O", 0.8574, 0.0849, 0.1168], ["La", 0.7667, 0.6946, 0.0929], ["La", 0.4493, 0.3509, 0.7208], ["Mg", 0.7139, 0.3468, 0.3419], ["Mg", 0.4449, 0.6791, 0.5855], ["O", 0.4328, 0.7198, 0.1126], ["La", 0.4652, 0.4406, 0.4279], ["N", 0.6582, 0.8345, 0.1679], ["O", 0.0475, 0.8174, 0.5471], ["Mg", 0.9323, 0.8343, 0.4161], ["La", 0.194, 0.4767, 0.5898], ["La", 0.061, 0.7125, 0.9024], ["O", 0.2219, 0.055, 0.5532], ["La", 0.7043, 0.8642, 0.5571], ["O", 0.9123, 0.671, 0.2205], ["O", 0.9029, 0.8279, 0.9881], ["O", 0.3645, 0.9883, 0.1009], ["O", 0.6477, 0.3496, 0.4933], ["O", 0.9826, 0.4396, 0.6065], ["N", 0.3155, 0.7886, 0.5558], ["O", 0.6259, 0.4136, 0.7726], ["N", 0.8415, 0.9868, 0.4421], ["O", 0.3004, 0.3366, 0.4651], ["N", 0.0972, 0.1468, 0.2953], ["O", 0.5304, 0.3166, 0.0636], ["O", 0.424, 0.1698, 0.6278], ["O", 0.1707, 0.2829, 0.6564], ["Mg", 0.5793, 0.8847, 0.7776], ["Mg", 0.1301, 0.1718, 0.9721], ["O", 0.2333, 0.2557, 0.0727], ["Mg", 0.1679, 0.0456, 0.7124], ["Mg", 0.7145, 0.3952, 0.6336], ["Mg", 0.6883, 0.1735, 0.7872], ["O", 0.5285, 0.6259, 0.4399], ["O", 0.5335, 0.2113, 0.851], ["Mg", 0.2125, 0.2785, 0.8098], ["Mg", 0.2719, 0.7016, 0.0924], ["O", 0.8253, 0.7285, 0.4723], ["O", 0.4531, 0.9554, 0.8552], ["O", 0.3221, 0.9198, 0.3341], ["O", 0.0092, 0.0714, 0.6679], ["O", 0.9804, 0.5142, 0.0424], ["O", 0.102, 0.4144, 0.2225], ["O", 0.1476, 0.8117, 0.0596], ["La", 0.7367, 0.584, 0.3966], ["La", 0.9756, 0.2573, 0.6955], ["O", 0.8437, 0.8365, 0.7002], ["N", 0.8602, 0.4263, 0.3207], ["Mg", 0.9438, 0.3893, 0.4589], ["N", 0.5721, 0.7654, 0.6618], ["La", 0.6429, 0.6184, 0.7706], ["O", 0.9252, 0.2271, 0.4724], ["La", 0.9347, 0.2312, 0.2435], ["La", 0.8562, 0.4497, 0.9189], ["Mg", 0.4421, 0.018, 0.26], ["La", 0.5302, 0.8814, 0.0315], ["N", 0.5632, 0.9457, 0.3854], ["O", 0.091, 0.0344, 0.0347], ["O", 0.7555, 0.248, 0.9245], ["O", 0.1859, 0.6683, 0.2254], ["La", 0.7354, 0.1477, 0.5067], ["Mg", 0.8154, 0.7962, 0.853], ["O", 0.146, 0.623, 0.7301], ["Mg", 0.6199, 0.345, 0.9292], ["La", 0.517, 0.5024, 0.1306], ["Mg", 0.9454, 0.9737, 0.0377]]}, "structure_after_r2scan": {"lattice_angstrom": [[11.507, -0.08, 0.39], [-0.08, 12.24, -0.059], [0.39, -0.059, 12.065]], "sites_fractional": [["La", 0.3971, 0.9516, 0.5222], ["O", 0.6507, 0.8019, 0.8923], ["O", 0.5739, 0.3789, 0.2875], ["La", 0.1709, 0.4308, 0.0114], ["Mg", 0.9858, 0.9059, 0.6811], ["O", 0.7626, 0.2404, 0.6659], ["O", 0.2988, 0.4032, 0.8284], ["Mg", 0.5764, 0.2248, 0.2294], ["O", 0.0697, 0.2955, 0.903], ["O", 0.2468, 0.6071, 0.9499], ["O", 0.6356, 0.6048, 0.2156], ["O", 0.6368, 0.024, 0.686], ["O", 0.7453, 0.5738, 0.6061], ["N", 0.866, 0.6409, 0.8321], ["Mg", 0.7259, 0.1615, 0.0456], ["La", 0.7337, 0.9875, 0.2634], ["Mg", 0.0423, 0.7456, 0.1876], ["Mg", 0.4293, 0.1068, 0.774], ["La", 0.43, 0.159, 0.0262], ["La", 0.0331, 0.0921, 0.4788], ["O", 0.6865, 0.4938, 0.9922], ["La", 0.5094, 0.7587, 0.2902], ["La", 0.2582, 0.2815, 0.2751], ["Mg", 0.9561, 0.5079, 0.1968], ["Mg", 0.1799, 0.5146, 0.2967], ["Mg", 0.2837, 0.2061, 0.5635], ["O", 0.3458, 0.474, 0.2661], ["La", 0.2526, 0.9339, 0.9227], ["N", 0.1284, 0.8747, 0.7817], ["O", 0.0506, 0.862, 0.3003], ["O", 0.0977, 0.5162, 0.4478], ["N", 0.3929, 0.5251, 0.6377], ["La", 0.1769, 0.9892, 0.2073], ["La", 0.1971, 0.7628, 0.3987], ["O", 0.7168, 0.1957, 0.3153], ["Mg", 0.2967, 0.5613, 0.7933], ["O", 0.5986, 0.0671, 0.1244], ["N", 0.2565, 0.1158, 0.8442], ["O", 0.4149, 0.1712, 0.2468], ["Mg", 0.187, 0.7718, 0.6571], ["La", 0.9247, 0.6463, 0.6285], ["O", 0.8578, 0.0978, 0.1156], ["La", 0.7653, 0.692, 0.0809], ["La", 0.4822, 0.3567, 0.6994], ["Mg", 0.7098, 0.3487, 0.3676], ["Mg", 0.4467, 0.6804, 0.5794], ["O", 0.4296, 0.7308, 0.1138], ["La", 0.4591, 0.4582, 0.4352], ["N", 0.665, 0.8308, 0.1747], ["O", 0.0536, 0.8139, 0.5485], ["Mg", 0.9419, 0.8546, 0.4291], ["La", 0.1835, 0.4574, 0.6017], ["La", 0.0621, 0.709, 0.9028], ["O", 0.2237, 0.0567, 0.5582], ["La", 0.6998, 0.8582, 0.5534], ["O", 0.8986, 0.6599, 0.2105], ["O", 0.8994, 0.8399, 0.9822], ["O", 0.3625, 0.9885, 0.104], ["O", 0.6309, 0.3675, 0.5175], ["O", 0.9333, 0.4271, 0.6381], ["N", 0.3172, 0.7788, 0.5373], ["O", 0.65, 0.4269, 0.7775], ["N", 0.8459, 0.9963, 0.4517], ["O", 0.2978, 0.3349, 0.4693], ["N", 0.1028, 0.1503, 0.2979], ["O", 0.5902, 0.2834, 0.071], ["O", 0.4287, 0.1816, 0.6314], ["O", 0.1501, 0.2715, 0.6573], ["Mg", 0.5733, 0.8967, 0.7783], ["Mg", 0.1459, 0.1719, 0.9794], ["O", 0.2584, 0.2591, 0.0677], ["Mg", 0.1627, 0.0431, 0.7182], ["Mg", 0.7484, 0.4083, 0.6312], ["Mg", 0.6776, 0.1529, 0.7798], ["O", 0.5413, 0.6398, 0.4358], ["O", 0.5298, 0.2198, 0.8467], ["Mg", 0.2154, 0.271, 0.8008], ["Mg", 0.2698, 0.6934, 0.0896], ["O", 0.8376, 0.7368, 0.4635], ["O", 0.4621, 0.9796, 0.8731], ["O", 0.3168, 0.9145, 0.3337], ["O", 0.9963, 0.0676, 0.688], ["O", 0.9872, 0.524, 0.0253], ["O", 0.0939, 0.4053, 0.2072], ["O", 0.1472, 0.8029, 0.0594], ["La", 0.7509, 0.5983, 0.3758], ["La", 0.9476, 0.2437, 0.7348], ["O", 0.8377, 0.83, 0.6932], ["N", 0.8575, 0.4337, 0.3281], ["Mg", 0.9566, 0.4067, 0.463], ["N", 0.5534, 0.774, 0.6699], ["La", 0.6358, 0.6311, 0.7653], ["O", 0.9225, 0.2447, 0.4625], ["La", 0.9357, 0.2401, 0.2541], ["La", 0.8621, 0.4694, 0.8948], ["Mg", 0.4463, 0.016, 0.2617], ["La", 0.5369, 0.8832, 0.0391], ["N", 0.561, 0.9536, 0.3855], ["O", 0.1006, 0.0325, 0.0349], ["O", 0.7709, 0.2223, 0.8978], ["O", 0.1719, 0.6525, 0.2266], ["La", 0.7142, 0.1411, 0.5133], ["Mg", 0.8162, 0.8044, 0.8501], ["O", 0.1454, 0.6214, 0.7244], ["Mg", 0.6384, 0.3343, 0.9168], ["La", 0.5318, 0.4767, 0.1367], ["Mg", 0.9432, 0.9842, 0.0305]]}, "run_times": ["r²SCAN and HSE06 on the channel's crystal in our DFT code (4 atoms): 11 s on 16 vCPUs (Intel Xeon).", "melt, quench and vibrations of the glass with PET-MAD, 6 runs (107 atoms): 870 to 926 s each on 4 vCPUs (Intel Xeon).", "r²SCAN relaxation of the glass in our DFT code, 6 runs (107 atoms): 137 to 635 s each on 16 vCPUs (AMD EPYC, Intel Xeon).", "levels of the glass in our DFT code, once with HSE06 and twice with dielectric-dependent PBE0, 6 runs (107 atoms): 282 to 725 s each on 16 vCPUs (AMD EPYC, Intel Xeon).", "melt and quench of the insulator on the channel with PET-MAD, 10 runs (287 atoms): 1,239 to 2,143 s each on 16 vCPUs (AMD EPYC).", "r²SCAN relaxation of the stack in our DFT code, 10 runs (377 atoms): 471 to 1,457 s each on 16 vCPUs (AMD EPYC, Intel Xeon)."]}